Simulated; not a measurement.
{"formula": "KPbRhO4", "space_group": "Imma", "property": "electric field gradients and quadrupole couplings", "method": {"name": "r²SCAN", "program": "dft", "known_error": "In our tests on 74 crystals, 83 quadrupole couplings of various elements lay typically 10% from the measured ones, and within 25% four times in five, though small ones can be far off."}, "notes": ["The gradients are for atoms at rest. Vzz is the tensor's principal value of largest size. A coupling is the size of eQVzz/h, for the isotope's tabulated quadrupole moment Q (Stone, IAEA, INDC(NDS)-0833, 2021). A site's number counts its element's sites in the structure's order.", "Spin–orbit coupling is left out, which can move the gradients at and beside Pb. In our tests it moved some heavy elements' by next to nothing, and Bi's in Bi₂Se₃ by over half.", "We haven't compared a gradient at Pb with measurement, so the known error doesn't cover it."], "caution": "The crystal's structure or ground state is in some doubt; see the notes after the results.", "structure": {"cell": {"a": 6.336, "b": 7.032, "c": 9.441}, "sites": [["K", "4e", 0, 0.25, 0.6455], ["Pb", "4a", 0, 0, 0], ["Rh", "4c", 0.25, 0.25, 0.25], ["O", "8h", 0, 0.0678, 0.2381], ["O", "8i", 0.2301, 0.25, 0.0373]], "relaxed_in": "r²SCAN", "starting_structure": "a calculated one from the Alexandria database"}, "values": {"sites": {"K": {"Vzz_1e21_V_per_m2": 3.04, "asymmetry": 0.76, "Vzz_axis": "along a", "isotope": "39K", "quadrupole_coupling_size_MHz": 4.43, "highest_NQR_line_MHz": 2.42}, "Pb": {"Vzz_1e21_V_per_m2": -32.3, "asymmetry": 0.29}, "Rh": {"Vzz_1e21_V_per_m2": -2.3, "asymmetry": 0.45}, "O1": {"Vzz_1e21_V_per_m2": -7.98, "asymmetry": 0.07, "isotope": "17O", "quadrupole_coupling_size_MHz": 4.94, "highest_NQR_line_MHz": 1.48}, "O2": {"Vzz_1e21_V_per_m2": -8.62, "asymmetry": 0.16, "isotope": "17O", "quadrupole_coupling_size_MHz": 5.34, "highest_NQR_line_MHz": 1.59}}}, "ground_state": {"method": "r²SCAN", "program": "dft", "energy_above_hull_meV_per_atom": 70, "magnetic_order": "none"}, "notes_on_the_results": {"notes": ["The remaining notes are on the crystal's structure and ground state.", "In our tests on compounds of Rh, Ir, Pd, Pt or Au with oxygen or a halogen, so narrow a gap in r²SCAN was typically 45 to 65% narrower than HSE06's, which may itself be too wide."]}, "run_times": {"this_property": ["r²SCAN single point with electric field gradients (14 atoms, 192 k-points): 18 s on 4 vCPUs (Intel Xeon)."]}}